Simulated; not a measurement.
{"formula": "Gd2ReO5", "space_group": "I4/m", "property": "magnetic ground state among collinear orders", "method": {"name": "r²SCAN", "program": "dft", "known_error": "On compounds whose moments are Gd's in our tests, it told rightly whether a magnet has a net moment or is an antiferromagnet in 74 of 88, and gave a net moment to 14 of the 68 antiferromagnets. Its competing phases and elements may have used any of our builds. Put on one zero, their energies agreed within 0.13 meV per atom in nine of ten, but about one magnetic run in fifty ended in another state."}, "notes": ["The moments are spins alone, and a site's is that within a sphere whose radius is about 0.4 of its atom's shortest bond.", "The values with spin–orbit coupling rest on a further run, with no atom moved and the spins started along c. All the others leave it out.", "The gap in r²SCAN is typically 20 to 30% too narrow, by our tests.", "With spin–orbit coupling a gap in r²SCAN is usually too narrow, so it needn't be nearer the real one than the gap without."], "caution": "Some of these results are doubtful; see the notes after them.", "values": {"magnetic_order": "antiferromagnetic", "kind_of_order_is_decided_in_this_method": true, "net_moment_μB_per_formula_unit": 0.0, "site_moments_μB": {"Gd": [6.86, -6.86]}, "with_spin_orbit": {"sizes_of_spin_moments_μB": {"Gd": 6.83}}, "without_it_on_the_same_k_points": {"sizes_of_spin_moments_μB": {"Gd": 6.86}}, "list_of_orders": [{"order": "the ground state's order (spins opposed in all of the Gd–Gd pairs at 3.59 Å, half at 3.84 Å, all at 4.04 Å and half at 4.13 Å)", "energy_meV_per_magnetic_atom": -1.8}, {"order": "spins opposed in all of the Gd–Gd pairs at 3.59 Å, half at 3.84 Å, half at 4.04 Å and none at 4.13 Å", "energy_meV_per_magnetic_atom": -1.7}, {"order": "spins opposed in all of the Gd–Gd pairs at 3.59 Å, half at 3.84 Å, none at 4.04 Å and half at 4.13 Å", "energy_meV_per_magnetic_atom": -1.6}, {"order": "spins opposed in all of the Gd–Gd pairs at 3.59 Å, half at 3.84 Å, half at 4.04 Å and all at 4.13 Å", "energy_meV_per_magnetic_atom": -1.6}, {"order": "parallel spins", "energy_meV_per_magnetic_atom": 0}]}, "structure": {"cell": {"a": 8.666, "c": 5.78}, "sites": [["Gd", "8h", 0.1035, 0.3209, 0], ["Re", "4e", 0, 0, 0.308], ["O", "4d", 0, 0.5, 0.25], ["O", "16i", 0.0979, 0.8071, 0.2406]], "relaxed_in": "r²SCAN", "starting_structure": "a guess, made by putting other elements into another crystal's structure, and relaxing or resizing it with learned potentials"}, "ground_state": {"method": "r²SCAN", "program": "dft", "energy_above_hull_meV_per_atom": 7}, "notes_on_the_results": {"notes": ["By their coarse meshes of k-points, the list's energies can be several meV off.", "The crystal lies 7 meV per atom above another structure of this formula, a measured one (COD 1521237) in space group P4/n.", "Spins are opposed in all of the Gd–Gd pairs at 3.59 Å and in half at 3.84 Å. The spins form alternating (101) layers, 1.0 to 1.7 Å apart.", "This is the lowest state found from ten collinear starts. The list's distances and energies, per Gd, are from rougher runs with fewer k-points, on the structure relaxed from parallel spins. With the full k-points, and relaxed only where that promised a gain, this state lies 1.8 meV per Gd below parallel spins. Relaxing this order promised next to no gain, so its structure is the one to which the parallel start relaxed. The list leaves out further states, from −1.4 up."]}}